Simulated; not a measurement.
{"formula": "LaGaSn", "space_group": "P3m1", "property": "optical response and colour of a metal", "method": {"name": "r²SCAN", "program": "dft", "known_error": "In our tests on 21 metals, its reflectance near 633 nm missed the measured one by 4 percentage points in the median, but by 19 to 28 in copper, TiN and AuAl₂, and in an earlier test by 38 in VN."}, "notes": ["The spectrum is that of independent particles, without local fields or spin–orbit coupling. The free electrons' damping isn't calculated, but taken as 0.1 eV. The transitions between bands are smeared by 0.1 eV, and their lifetimes, which would smooth peaks and dips, are left out.", "A reflectance is a flat surface's at normal incidence, and the colour is that of its mirror reflection in daylight. They and ε are means over polarisations. The film is free-standing and has that mean ε, and the sunlight is AM1.5G. The sphere is far smaller than the wavelength, and a value for a range is a mean over photon energy. The dip is the lowest clear local minimum from 390 to 750 nm, and its place is only rough.", "r²SCAN misplaces the f levels of La, so the transitions from or to them are unreliable."], "caution": "Some of these results are doubtful; see the notes after them.", "values": {"unscreened_plasma_energy_of_free_electrons_eV": null, "polarisation_of_plasmon_and_onset": "none, as they are those of the mean ε", "lowest_plasmon_eV": null, "interband_onset_eV": null, "reflectance_percent": {"450 nm": 50, "550 nm": 48, "633 nm": 49, "650 nm": 48}, "permittivity_at_633_nm": {"ε1": 7.9, "ε2": 19}, "dip_in_reflectance": {"wavelength_nm": 570, "reflectance_percent": 48}, "interband_ε2": {"0.5 eV": 22, "0.75 eV": 48, "1 eV": 36, "1.25 eV": 29, "1.5 eV": 22, "2 eV": 19, "3 eV": 19, "5 eV": 8.3}, "colour_CIELAB": {"L*": 75, "a*": 0, "b*": -2, "C*": 2}, "sunlight_absorbed_by_an_opaque_piece_percent": 47, "daylight_through_a_10_nm_film_percent": 22, "width_of_hyperbolic_range_eV": 0.0, "absorption_of_a_small_sphere_in_water_um2_per_um3": {"400 to 700 nm": 11, "700 to 1350 nm": 4.8}, "mean_interband_ε2_from_800_to_2500_nm": 33}, "structure": {"cell": {"a": 4.462, "c": 4.718}, "sites": [["La", "1a", 0, 0, 0], ["Ga", "1b", "1/3", "2/3", 0.362], ["Sn", "1c", "2/3", "1/3", 0.551]], "relaxed_in": "r²SCAN", "starting_structure": "a calculated one from the Alexandria database"}, "ground_state": {"method": "r²SCAN", "program": "dft", "energy_above_hull_meV_per_atom": 0, "magnetic_order": "none"}, "notes_on_the_results": {"notes": ["In this method it is a semimetal, whose few free carriers depend on how the Fermi level is smeared. Their plasma energy comes out about 1.1 eV (1.2 across c and 0.9 along c), which is too rough to count as a value, and the plasmon gets none either.", "Up to 8 eV, the mean ε₂ of the transitions between bands has a local peak of 49 at 0.8 eV. It is already over 1 at 0.3 eV, the lowest energy that is looked at, so no onset is given.", "At 633 nm, depending on the polarisation, it reflects 49% across c and 47% along c, a contrast of 3 points by the unrounded values.", "The absorption of a small sphere of it in water has no strong, clear peak between 0.5 and 5 eV, but rises to 63 μm² per μm³ by 5 eV. The sphere's plasmon needs ε₁ near −3.5 and a small ε₂.", "From 2.92 eV to 3.54 eV, ε₁ is negative for one polarisation and positive for another. But to count as hyperbolic it has to be larger in size than ε₂ in both, and no such range is 0.05 eV wide. Within that stretch it comes nearest at 3.31 eV, where ε is −5.1 + 18i across c and 5.1 + 18i along c."]}, "run_times": {"this_property": ["r²SCAN single point with independent-particle optics (3 atoms, 900 k-points, 35 empty bands): 19 min on 4 vCPUs (AMD EPYC)."]}}